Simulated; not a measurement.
{"material": "amorphous GaNbO₄ on GaN", "family": "amorphous insulators on GaN and silicon carbide", "design": {"channel": "GaN", "host": "Nb", "guest": "Ga", "share": 0.5, "nitrogen": 0}, "what": "one periodic stack of amorphous GaNbO₄ and GaN(0001), with two interfaces", "formula": "Ga139Nb19H18N120O85", "method": "Quenched from the melt with the learned potential PET-MAD, and partly relaxed in r²SCAN with the channel's inner planes held. The barriers use this stack's line-up, HSE06 edges for the channel, and dielectric-dependent PBE0 edges for the vibrating glass. The channel is two mirrored halves, whose backs are capped with hydrogen and face each other across a gap.", "check_against_measurements": {"summary": "Barriers for holes were compared with 18 photoemission values from three groups, mostly of simple oxides on GaN. A change of insulator within one group's values was 0.63 eV off, against 1.03 eV for predicting no change, but among the metal oxides alone it was hardly better than predicting no change. Barriers for electrons failed the same check (1.6 eV off, no better than no change), and oxynitrides, the interface's own dipole and the other properties are unchecked.", "properties": {"barrier for holes": {"bar": "missed, with an error in a change of 0.63 eV, where 0.5 was allowed and predicting no change gives 1.03", "least_change_taken_as_resolved": "0.65 eV"}}, "failed": {"barrier for electrons": "an error in a change of 1.63 eV, against a bar of 0.50 and 1.60 for predicting no change"}}, "known_limit": "Against 12 measured cases on GaN and SiC, ten of this method's conduction edges were within about 0.8 eV, as often high as low. MgO's was about 3 eV too low, and that of an oxide of Al and Ti 1.5 eV too high. So a change in the barrier for electrons between insulators was no better than predicting none.", "caveats": ["By our own rule, a cell is partly crystallised if its cations' strongest Bragg peak is over half a perfect crystal's. Glassy ones have 0.15 to 0.4 of it, and some lie between.", "The hybrid's gaps of these glasses can miss those of real films by about 2 eV either way. Silica's is 9.9 eV against a measured 8.9 (Afanas'ev and Stesmans, 2000), and MgO's barriers on GaN are 2.3 eV for holes and 0.1 for electrons, against a measured 1.2 and 2.8 (Supardan and colleagues, 2019)."], "against_photoemission": "This very pair wasn't compared. In the check's Ga₂O₃ on GaN, the insulator's conduction edge over the channel's valence edge is 0.38 eV below one group's measured value, and the barrier for holes is within 0.1 eV of one group's measured value. This design may miss by another amount.", "quench_ps": 13.8, "partly_crystallised": false, "strongest_bragg_peak_of_the_cations": 0.379, "barriers_ev": {"electrons": 0.926, "holes": 1.55}, "r2scan_gap_at_one_k_point_ev": 2.162, "largest_force_left_ev_angstrom": 0.12, "structure_from_learned_potential": {"lattice_angstrom": [[9.567, 5.524, 0.0], [-9.567, 5.524, 0.0], [0.0, 0.0, 48.17]], "sites_fractional": [["Ga", 0.9991, 0.5024, 0.5824], ["Ga", 0.1691, 0.8333, 0.5823], ["Ga", 0.9971, 0.9988, 0.5823], ["Ga", 0.1644, 0.3292, 0.5801], ["Ga", 0.3307, 0.6647, 0.5832], ["Ga", 0.332, 0.1632, 0.5819], ["Ga", 0.4991, 0.5012, 0.584], ["Ga", 0.6684, 0.8312, 0.5843], ["Ga", 0.4993, 0.9996, 0.583], ["Ga", 0.6666, 0.3288, 0.5816], ["Ga", 0.8308, 0.6631, 0.5821], ["Ga", 0.8306, 0.162, 0.5811], ["N", 0.1673, 0.6659, 0.5688], ["N", 0.3336, 0.9984, 0.5682], ["N", 0.1656, 0.1633, 0.5686], ["N", 0.3331, 0.4994, 0.5692], ["N", 0.5001, 0.8305, 0.5711], ["N", 0.4993, 0.3345, 0.5705], ["N", 0.6643, 0.6647, 0.5695], ["N", 0.8293, 0.9947, 0.5682], ["N", 0.6645, 0.1626, 0.568], ["N", 0.8317, 0.4983, 0.5684], ["N", 0.9997, 0.831, 0.5702], ["N", 0.9983, 0.3334, 0.5696], ["Ga", 0.167, 0.6667, 0.5286], ["Ga", 0.3337, 0.9996, 0.5284], ["Ga", 0.1665, 0.1656, 0.5283], ["Ga", 0.3342, 0.5008, 0.5287], ["Ga", 0.5006, 0.8332, 0.5296], ["Ga", 0.5001, 0.3341, 0.5292], ["Ga", 0.6661, 0.6666, 0.529], ["Ga", 0.8323, 0.9987, 0.5284], ["Ga", 0.666, 0.1659, 0.5282], ["Ga", 0.8332, 0.4998, 0.5284], ["Ga", 0.0001, 0.833, 0.5291], ["Ga", 0.9993, 0.3336, 0.5286], ["N", 0.0, 0.5, 0.5153], ["N", 0.1667, 0.8333, 0.5153], ["N", 0.0, 0.0, 0.5153], ["N", 0.1667, 0.3333, 0.5153], ["N", 0.3333, 0.6667, 0.5153], ["N", 0.3333, 0.1667, 0.5153], ["N", 0.5, 0.5, 0.5153], ["N", 0.6667, 0.8333, 0.5153], ["N", 0.5, 0.0, 0.5153], ["N", 0.6667, 0.3333, 0.5153], ["N", 0.8333, 0.6667, 0.5153], ["N", 0.8333, 0.1667, 0.5153], ["Ga", 0.0, 0.5, 0.4746], ["Ga", 0.1667, 0.8333, 0.4746], ["Ga", 0.0, 0.0, 0.4746], ["Ga", 0.1667, 0.3333, 0.4746], ["Ga", 0.3333, 0.6667, 0.4746], ["Ga", 0.3333, 0.1667, 0.4746], ["Ga", 0.5, 0.5, 0.4746], ["Ga", 0.6667, 0.8333, 0.4746], ["Ga", 0.5, 0.0, 0.4746], ["Ga", 0.6667, 0.3333, 0.4746], ["Ga", 0.8333, 0.6667, 0.4746], ["Ga", 0.8333, 0.1667, 0.4746], ["N", 0.1667, 0.6667, 0.4613], ["N", 0.3333, 1.0, 0.4613], ["N", 0.1667, 0.1667, 0.4613], ["N", 0.3333, 0.5, 0.4613], ["N", 0.5, 0.8333, 0.4613], ["N", 0.5, 0.3333, 0.4613], ["N", 0.6667, 0.6667, 0.4613], ["N", 0.8333, 1.0, 0.4613], ["N", 0.6667, 0.1667, 0.4613], ["N", 0.8333, 0.5, 0.4613], ["N", 0.0, 0.8333, 0.4613], ["N", 1.0, 0.3333, 0.4613], ["Ga", 0.1667, 0.6667, 0.4207], ["Ga", 0.3333, 1.0, 0.4207], ["Ga", 0.1667, 0.1667, 0.4207], ["Ga", 0.3333, 0.5, 0.4207], ["Ga", 0.5, 0.8333, 0.4207], ["Ga", 0.5, 0.3333, 0.4207], ["Ga", 0.6667, 0.6667, 0.4207], ["Ga", 0.8333, 1.0, 0.4207], ["Ga", 0.6667, 0.1667, 0.4207], ["Ga", 0.8333, 0.5, 0.4207], ["Ga", 0.0, 0.8333, 0.4207], ["Ga", 1.0, 0.3333, 0.4207], ["N", 0.0, 0.5, 0.4074], ["N", 0.1667, 0.8333, 0.4074], ["N", 0.0, 0.0, 0.4074], ["N", 0.1667, 0.3333, 0.4074], ["N", 0.3333, 0.6667, 0.4074], ["N", 0.3333, 0.1667, 0.4074], ["N", 0.5, 0.5, 0.4074], ["N", 0.6667, 0.8333, 0.4074], ["N", 0.5, 0.0, 0.4074], ["N", 0.6667, 0.3333, 0.4074], ["N", 0.8333, 0.6667, 0.4074], ["N", 0.8333, 0.1667, 0.4074], ["Ga", 0.0, 0.5, 0.3668], ["Ga", 0.1667, 0.8333, 0.3668], ["Ga", 0.0, 0.0, 0.3668], ["Ga", 0.1667, 0.3333, 0.3668], ["Ga", 0.3333, 0.6667, 0.3668], ["Ga", 0.3333, 0.1667, 0.3668], ["Ga", 0.5, 0.5, 0.3668], ["Ga", 0.6667, 0.8333, 0.3668], ["Ga", 0.5, 0.0, 0.3668], ["Ga", 0.6667, 0.3333, 0.3668], ["Ga", 0.8333, 0.6667, 0.3668], ["Ga", 0.8333, 0.1667, 0.3668], ["N", 0.1667, 0.6667, 0.3535], ["N", 0.3333, 1.0, 0.3535], ["N", 0.1667, 0.1667, 0.3535], ["N", 0.3333, 0.5, 0.3535], ["N", 0.5, 0.8333, 0.3535], ["N", 0.5, 0.3333, 0.3535], ["N", 0.6667, 0.6667, 0.3535], ["N", 0.8333, 1.0, 0.3535], ["N", 0.6667, 0.1667, 0.3535], ["N", 0.8333, 0.5, 0.3535], ["N", 0.0, 0.8333, 0.3535], ["N", 1.0, 0.3333, 0.3535], ["H", 0.3333, 1.0, 0.3323], ["H", 0.1667, 0.1667, 0.3323], ["H", 0.3333, 0.5, 0.3323], ["H", 0.5, 0.8333, 0.3323], ["H", 0.6667, 0.6667, 0.3323], ["H", 0.6667, 0.1667, 0.3323], ["H", 0.8333, 0.5, 0.3323], ["H", 0.0, 0.8333, 0.3323], ["H", 1.0, 0.3333, 0.3323], ["Ga", 0.0065, 0.509, 0.0005], ["Ga", 0.1741, 0.8409, 0.0012], ["Ga", 0.9975, 0.9992, 0.9996], ["Ga", 0.1649, 0.3343, 0.9988], ["Ga", 0.3353, 0.6682, 0.0004], ["Ga", 0.3376, 0.1709, 0.0011], ["Ga", 0.4976, 0.5095, 0.9969], ["Ga", 0.6675, 0.8379, 0.9989], ["Ga", 0.5037, 0.0035, 0.0028], ["Ga", 0.6737, 0.3398, 0.9991], ["Ga", 0.8356, 0.6686, 0.9999], ["Ga", 0.8366, 0.1715, 0.0017], ["N", 0.1717, 0.673, 0.014], ["N", 0.3376, 0.0059, 0.0152], ["N", 0.1658, 0.167, 0.0121], ["N", 0.3293, 0.499, 0.0135], ["N", 0.5027, 0.8346, 0.0136], ["N", 0.5058, 0.3435, 0.0112], ["N", 0.6685, 0.6705, 0.012], ["N", 0.833, 0.002, 0.0135], ["N", 0.6709, 0.1736, 0.0136], ["N", 0.8377, 0.5054, 0.0135], ["N", 0.0027, 0.8351, 0.0129], ["N", 0.0035, 0.3405, 0.0134], ["Ga", 0.1676, 0.6674, 0.0541], ["Ga", 0.3335, 0.0005, 0.0548], ["Ga", 0.1662, 0.1667, 0.0534], ["Ga", 0.3328, 0.4995, 0.0536], ["Ga", 0.5005, 0.8328, 0.054], ["Ga", 0.5016, 0.3359, 0.0529], ["Ga", 0.6663, 0.6667, 0.053], ["Ga", 0.8328, 0.9995, 0.0539], ["Ga", 0.6677, 0.1683, 0.0542], ["Ga", 0.834, 0.5008, 0.0539], ["Ga", 0.0003, 0.8334, 0.0537], ["Ga", 0.0015, 0.3349, 0.0538], ["N", 0.0, 0.5, 0.0672], ["N", 0.1667, 0.8333, 0.0672], ["N", 0.0, 0.0, 0.0672], ["N", 0.1667, 0.3333, 0.0672], ["N", 0.3333, 0.6667, 0.0672], ["N", 0.3333, 0.1667, 0.0672], ["N", 0.5, 0.5, 0.0672], ["N", 0.6667, 0.8333, 0.0672], ["N", 0.5, 0.0, 0.0672], ["N", 0.6667, 0.3333, 0.0672], ["N", 0.8333, 0.6667, 0.0672], ["N", 0.8333, 0.1667, 0.0672], ["Ga", 0.0, 0.5, 0.1078], ["Ga", 0.1667, 0.8333, 0.1078], ["Ga", 0.0, 0.0, 0.1078], ["Ga", 0.1667, 0.3333, 0.1078], ["Ga", 0.3333, 0.6667, 0.1078], ["Ga", 0.3333, 0.1667, 0.1078], ["Ga", 0.5, 0.5, 0.1078], ["Ga", 0.6667, 0.8333, 0.1078], ["Ga", 0.5, 0.0, 0.1078], ["Ga", 0.6667, 0.3333, 0.1078], ["Ga", 0.8333, 0.6667, 0.1078], ["Ga", 0.8333, 0.1667, 0.1078], ["N", 0.1667, 0.6667, 0.1211], ["N", 0.3333, 1.0, 0.1211], ["N", 0.1667, 0.1667, 0.1211], ["N", 0.3333, 0.5, 0.1211], ["N", 0.5, 0.8333, 0.1211], ["N", 0.5, 0.3333, 0.1211], ["N", 0.6667, 0.6667, 0.1211], ["N", 0.8333, 1.0, 0.1211], ["N", 0.6667, 0.1667, 0.1211], ["N", 0.8333, 0.5, 0.1211], ["N", 0.0, 0.8333, 0.1211], ["N", 1.0, 0.3333, 0.1211], ["Ga", 0.1667, 0.6667, 0.1617], ["Ga", 0.3333, 1.0, 0.1617], ["Ga", 0.1667, 0.1667, 0.1617], ["Ga", 0.3333, 0.5, 0.1617], ["Ga", 0.5, 0.8333, 0.1617], ["Ga", 0.5, 0.3333, 0.1617], ["Ga", 0.6667, 0.6667, 0.1617], ["Ga", 0.8333, 1.0, 0.1617], ["Ga", 0.6667, 0.1667, 0.1617], ["Ga", 0.8333, 0.5, 0.1617], ["Ga", 0.0, 0.8333, 0.1617], ["Ga", 1.0, 0.3333, 0.1617], ["N", 0.0, 0.5, 0.175], ["N", 0.1667, 0.8333, 0.175], ["N", 0.0, 0.0, 0.175], ["N", 0.1667, 0.3333, 0.175], ["N", 0.3333, 0.6667, 0.175], ["N", 0.3333, 0.1667, 0.175], ["N", 0.5, 0.5, 0.175], ["N", 0.6667, 0.8333, 0.175], ["N", 0.5, 0.0, 0.175], ["N", 0.6667, 0.3333, 0.175], ["N", 0.8333, 0.6667, 0.175], ["N", 0.8333, 0.1667, 0.175], ["Ga", 0.0, 0.5, 0.2157], ["Ga", 0.1667, 0.8333, 0.2157], ["Ga", 0.0, 0.0, 0.2157], ["Ga", 0.1667, 0.3333, 0.2157], ["Ga", 0.3333, 0.6667, 0.2157], ["Ga", 0.3333, 0.1667, 0.2157], ["Ga", 0.5, 0.5, 0.2157], ["Ga", 0.6667, 0.8333, 0.2157], ["Ga", 0.5, 0.0, 0.2157], ["Ga", 0.6667, 0.3333, 0.2157], ["Ga", 0.8333, 0.6667, 0.2157], ["Ga", 0.8333, 0.1667, 0.2157], ["N", 0.1667, 0.6667, 0.229], ["N", 0.3333, 1.0, 0.229], ["N", 0.1667, 0.1667, 0.229], ["N", 0.3333, 0.5, 0.229], ["N", 0.5, 0.8333, 0.229], ["N", 0.5, 0.3333, 0.229], ["N", 0.6667, 0.6667, 0.229], ["N", 0.8333, 1.0, 0.229], ["N", 0.6667, 0.1667, 0.229], ["N", 0.8333, 0.5, 0.229], ["N", 0.0, 0.8333, 0.229], ["N", 1.0, 0.3333, 0.229], ["H", 0.3333, 1.0, 0.2501], ["H", 0.1667, 0.1667, 0.2501], ["H", 0.3333, 0.5, 0.2501], ["H", 0.5, 0.8333, 0.2501], ["H", 0.6667, 0.6667, 0.2501], ["H", 0.6667, 0.1667, 0.2501], ["H", 0.8333, 0.5, 0.2501], ["H", 0.0, 0.8333, 0.2501], ["H", 1.0, 0.3333, 0.2501], ["O", 0.0738, 0.8212, 0.776], ["O", 0.0212, 0.6892, 0.6663], ["O", 0.3623, 0.8316, 0.9216], ["O", 0.675, 0.2627, 0.7157], ["O", 0.5105, 0.0159, 0.9649], ["O", 0.6288, 0.0252, 0.7444], ["Ga", 0.4508, 0.4706, 0.6996], ["O", 0.7894, 0.4763, 0.7856], ["O", 0.0717, 0.9265, 0.8604], ["O", 0.8728, 0.1848, 0.9644], ["Ga", 0.1475, 0.7041, 0.7799], ["O", 0.3549, 0.1552, 0.9636], ["Nb", 0.0992, 0.8462, 0.8942], ["O", 0.8276, 0.2377, 0.7676], ["O", 0.488, 0.8792, 0.8478], ["Ga", 0.9803, 0.3356, 0.6773], ["Ga", 0.6706, 0.1519, 0.6399], ["O", 0.6819, 0.8059, 0.6234], ["Ga", 0.3171, 0.4054, 0.9369], ["Nb", 0.6535, 0.0772, 0.7854], ["Nb", 0.8194, 0.808, 0.9402], ["O", 0.9712, 0.0088, 0.6189], ["O", 0.7348, 0.2047, 0.8152], ["O", 0.4519, 0.9614, 0.7878], ["O", 0.2353, 0.783, 0.7462], ["O", 0.3023, 0.637, 0.6221], ["O", 0.4855, 0.5238, 0.6235], ["O", 0.2324, 0.5074, 0.8522], ["O", 0.8196, 0.3386, 0.6641], ["Ga", 0.7917, 0.2055, 0.7295], ["O", 0.0502, 0.6707, 0.9156], ["O", 0.7354, 0.3736, 0.9617], ["O", 0.708, 0.5027, 0.664], ["O", 0.2084, 0.9867, 0.9161], ["O", 0.6591, 0.9288, 0.8005], ["O", 0.0724, 0.5163, 0.7872], ["Nb", 0.4834, 0.7297, 0.9323], ["O", 0.493, 0.0948, 0.9109], ["Ga", 0.1883, 0.7048, 0.9439], ["Ga", 0.505, 0.2113, 0.7325], ["O", 0.6359, 0.6822, 0.918], ["O", 0.314, 0.3893, 0.6732], ["O", 0.9107, 0.3516, 0.9188], ["Ga", 0.2168, 0.2093, 0.7892], ["O", 0.1453, 0.5001, 0.663], ["Nb", 0.6877, 0.6721, 0.6479], ["O", 0.9193, 0.8228, 0.9081], ["O", 0.6602, 0.8292, 0.9595], ["O", 0.5553, 0.5144, 0.777], ["Nb", 0.0231, 0.0587, 0.847], ["Nb", 0.1683, 0.9332, 0.7452], ["O", 0.1531, 0.319, 0.9597], ["Ga", 0.1348, 0.534, 0.8261], ["O", 0.4081, 0.5255, 0.7318], ["Nb", 0.1701, 0.6854, 0.6476], ["O", 0.7046, 0.1229, 0.873], ["O", 0.3615, 0.5738, 0.9145], ["Ga", 0.1735, 0.3516, 0.8718], ["O", 0.2231, 0.2184, 0.8585], ["Ga", 0.0236, 0.8506, 0.6781], ["O", 0.4347, 0.1138, 0.8609], ["O", 0.9566, 0.2881, 0.7133], ["Ga", 0.8851, 0.3852, 0.7938], ["Nb", 0.4061, 0.5492, 0.7696], ["O", 0.4506, 0.6336, 0.8112], ["Ga", 0.5764, 0.4943, 0.9063], ["Nb", 0.45, 0.9532, 0.883], ["Nb", 0.3804, 0.0292, 0.9432], ["O", 0.3147, 0.8332, 0.6649], ["Nb", 0.861, 0.4814, 0.9347], ["O", 0.575, 0.877, 0.9001], ["O", 0.3771, 0.2621, 0.8098], ["O", 0.33, 0.1358, 0.6195], ["O", 0.1845, 0.3312, 0.6186], ["O", 0.0447, 0.8769, 0.7162], ["O", 0.2101, 0.8615, 0.9632], ["O", 0.7949, 0.6264, 0.6199], ["O", 0.3322, 0.6872, 0.9622], ["O", 0.8298, 0.6647, 0.9598], ["O", 0.9423, 0.4217, 0.8331], ["Ga", 0.4296, 0.8949, 0.7484], ["O", 0.709, 0.0328, 0.6633], ["O", 0.5626, 0.6267, 0.6771], ["O", 0.8769, 0.0583, 0.9145], ["O", 0.5548, 0.2304, 0.77], ["O", 0.4593, 0.5444, 0.9616], ["O", 0.8348, 0.9499, 0.8564], ["O", 0.4252, 0.7343, 0.7667], ["O", 0.748, 0.4985, 0.9093], ["O", 0.695, 0.318, 0.6187], ["O", 0.5061, 0.343, 0.708], ["O", 0.8553, 0.8398, 0.6655], ["Nb", 0.4272, 0.2681, 0.8501], ["O", 0.3734, 0.0246, 0.7315], ["Ga", 0.7509, 0.9927, 0.8848], ["O", 0.9907, 0.2196, 0.8577], ["Nb", 0.3474, 0.0243, 0.6458], ["O", 0.2479, 0.7249, 0.8136], ["O", 0.5021, 0.429, 0.8707], ["O", 0.0574, 0.0914, 0.8097], ["O", 0.4316, 0.3501, 0.923], ["O", 0.6129, 0.3619, 0.8307], ["Nb", 0.2995, 0.4705, 0.6412], ["Ga", 0.8351, 0.2448, 0.8492], ["Ga", 0.8274, 0.4809, 0.6375], ["O", 0.0279, 0.5518, 0.9624], ["O", 0.2594, 0.8456, 0.8754], ["O", 0.205, 0.8388, 0.62], ["O", 0.1498, 0.3182, 0.9091], ["O", 0.193, 0.995, 0.6665], ["O", 0.9498, 0.9541, 0.9625], ["Ga", 0.645, 0.3333, 0.6826], ["O", 0.8105, 0.1339, 0.6185], ["O", 0.5021, 0.0156, 0.6209], ["Nb", 0.9755, 0.232, 0.9324], ["O", 0.0006, 0.5429, 0.6198], ["Nb", 0.4559, 0.7999, 0.8126], ["Nb", 0.8619, 0.0274, 0.6474], ["Nb", 0.6008, 0.3862, 0.7932], ["O", 0.2071, 0.1086, 0.7583], ["O", 0.2468, 0.3867, 0.7805], ["O", 0.9977, 0.1865, 0.6633], ["O", 0.522, 0.1639, 0.664]]}, "structure_after_r2scan": {"lattice_angstrom": [[9.567, 5.524, 0.0], [-9.567, 5.524, 0.0], [0.0, 0.0, 48.17]], "sites_fractional": [["Ga", 0.9991, 0.5014, 0.5825], ["Ga", 0.1695, 0.8321, 0.5824], ["Ga", 0.9972, 0.9983, 0.5824], ["Ga", 0.1654, 0.3289, 0.5804], ["Ga", 0.3306, 0.6631, 0.5833], ["Ga", 0.332, 0.1619, 0.5821], ["Ga", 0.4993, 0.5001, 0.5839], ["Ga", 0.6688, 0.83, 0.5843], ["Ga", 0.4992, 0.9983, 0.5828], ["Ga", 0.6671, 0.3276, 0.5818], ["Ga", 0.8306, 0.6616, 0.5821], ["Ga", 0.8308, 0.1607, 0.5813], ["N", 0.1675, 0.6649, 0.5689], ["N", 0.3337, 0.9974, 0.5683], ["N", 0.166, 0.1628, 0.5688], ["N", 0.3336, 0.4986, 0.5692], ["N", 0.5003, 0.8293, 0.5712], ["N", 0.4996, 0.3331, 0.5706], ["N", 0.6647, 0.6638, 0.5695], ["N", 0.8295, 0.9937, 0.5682], ["N", 0.6648, 0.1616, 0.5681], ["N", 0.832, 0.4972, 0.5685], ["N", 0.9998, 0.8302, 0.5704], ["N", 0.9988, 0.3324, 0.5699], ["Ga", 0.1671, 0.6666, 0.5287], ["Ga", 0.3337, 0.9996, 0.5284], ["Ga", 0.1666, 0.1657, 0.5284], ["Ga", 0.3341, 0.5006, 0.5287], ["Ga", 0.5005, 0.833, 0.5296], ["Ga", 0.5001, 0.3338, 0.5293], ["Ga", 0.6662, 0.6666, 0.529], ["Ga", 0.8323, 0.9986, 0.5284], ["Ga", 0.6661, 0.1658, 0.5283], ["Ga", 0.8332, 0.4997, 0.5284], ["Ga", 0.0001, 0.8329, 0.5292], ["Ga", 0.9995, 0.3335, 0.5288], ["N", 0.0, 0.5, 0.5153], ["N", 0.1667, 0.8333, 0.5153], ["N", 0.0, 0.0, 0.5153], ["N", 0.1667, 0.3333, 0.5153], ["N", 0.3333, 0.6667, 0.5153], ["N", 0.3333, 0.1667, 0.5153], ["N", 0.5, 0.5, 0.5153], ["N", 0.6667, 0.8333, 0.5153], ["N", 0.5, 0.0, 0.5153], ["N", 0.6667, 0.3333, 0.5153], ["N", 0.8333, 0.6667, 0.5153], ["N", 0.8333, 0.1667, 0.5153], ["Ga", 0.0, 0.5, 0.4746], ["Ga", 0.1667, 0.8333, 0.4746], ["Ga", 0.0, 0.0, 0.4746], ["Ga", 0.1667, 0.3333, 0.4746], ["Ga", 0.3333, 0.6667, 0.4746], ["Ga", 0.3333, 0.1667, 0.4746], ["Ga", 0.5, 0.5, 0.4746], ["Ga", 0.6667, 0.8333, 0.4746], ["Ga", 0.5, 0.0, 0.4746], ["Ga", 0.6667, 0.3333, 0.4746], ["Ga", 0.8333, 0.6667, 0.4746], ["Ga", 0.8333, 0.1667, 0.4746], ["N", 0.1667, 0.6667, 0.4613], ["N", 0.3333, 1.0, 0.4613], ["N", 0.1667, 0.1667, 0.4613], ["N", 0.3333, 0.5, 0.4613], ["N", 0.5, 0.8333, 0.4613], ["N", 0.5, 0.3333, 0.4613], ["N", 0.6667, 0.6667, 0.4613], ["N", 0.8333, 1.0, 0.4613], ["N", 0.6667, 0.1667, 0.4613], ["N", 0.8333, 0.5, 0.4613], ["N", 0.0, 0.8333, 0.4613], ["N", 1.0, 0.3333, 0.4613], ["Ga", 0.1667, 0.6667, 0.4207], ["Ga", 0.3333, 1.0, 0.4207], ["Ga", 0.1667, 0.1667, 0.4207], ["Ga", 0.3333, 0.5, 0.4207], ["Ga", 0.5, 0.8333, 0.4207], ["Ga", 0.5, 0.3333, 0.4207], ["Ga", 0.6667, 0.6667, 0.4207], ["Ga", 0.8333, 1.0, 0.4207], ["Ga", 0.6667, 0.1667, 0.4207], ["Ga", 0.8333, 0.5, 0.4207], ["Ga", 0.0, 0.8333, 0.4207], ["Ga", 1.0, 0.3333, 0.4207], ["N", 0.0, 0.5, 0.4074], ["N", 0.1667, 0.8333, 0.4074], ["N", 0.0, 0.0, 0.4074], ["N", 0.1667, 0.3333, 0.4074], ["N", 0.3333, 0.6667, 0.4074], ["N", 0.3333, 0.1667, 0.4074], ["N", 0.5, 0.5, 0.4074], ["N", 0.6667, 0.8333, 0.4074], ["N", 0.5, 0.0, 0.4074], ["N", 0.6667, 0.3333, 0.4074], ["N", 0.8333, 0.6667, 0.4074], ["N", 0.8333, 0.1667, 0.4074], ["Ga", 0.0, 0.5, 0.3668], ["Ga", 0.1667, 0.8333, 0.3668], ["Ga", 0.0, 0.0, 0.3668], ["Ga", 0.1667, 0.3333, 0.3668], ["Ga", 0.3333, 0.6667, 0.3668], ["Ga", 0.3333, 0.1667, 0.3668], ["Ga", 0.5, 0.5, 0.3668], ["Ga", 0.6667, 0.8333, 0.3668], ["Ga", 0.5, 0.0, 0.3668], ["Ga", 0.6667, 0.3333, 0.3668], ["Ga", 0.8333, 0.6667, 0.3668], ["Ga", 0.8333, 0.1667, 0.3668], ["N", 0.1667, 0.6667, 0.3535], ["N", 0.3333, 1.0, 0.3535], ["N", 0.1667, 0.1667, 0.3535], ["N", 0.3333, 0.5, 0.3535], ["N", 0.5, 0.8333, 0.3535], ["N", 0.5, 0.3333, 0.3535], ["N", 0.6667, 0.6667, 0.3535], ["N", 0.8333, 1.0, 0.3535], ["N", 0.6667, 0.1667, 0.3535], ["N", 0.8333, 0.5, 0.3535], ["N", 0.0, 0.8333, 0.3535], ["N", 1.0, 0.3333, 0.3535], ["H", 0.3333, 1.0, 0.3323], ["H", 0.1667, 0.1667, 0.3323], ["H", 0.3333, 0.5, 0.3323], ["H", 0.5, 0.8333, 0.3323], ["H", 0.6667, 0.6667, 0.3323], ["H", 0.6667, 0.1667, 0.3323], ["H", 0.8333, 0.5, 0.3323], ["H", 0.0, 0.8333, 0.3323], ["H", 1.0, 0.3333, 0.3323], ["Ga", 0.005, 0.5079, 0.0006], ["Ga", 0.1727, 0.8398, 0.0013], ["Ga", 0.9957, 0.9979, 0.9994], ["Ga", 0.1636, 0.3335, 0.9989], ["Ga", 0.3339, 0.6673, 0.0005], ["Ga", 0.3359, 0.1697, 0.001], ["Ga", 0.4955, 0.5076, 0.9969], ["Ga", 0.6661, 0.8368, 0.9989], ["Ga", 0.5024, 0.0029, 0.0024], ["Ga", 0.6727, 0.3392, 0.999], ["Ga", 0.8342, 0.6674, 1.0], ["Ga", 0.8356, 0.1709, 0.0014], ["N", 0.1707, 0.6723, 0.014], ["N", 0.3366, 0.005, 0.0151], ["N", 0.1643, 0.1658, 0.0121], ["N", 0.3282, 0.4985, 0.0136], ["N", 0.5014, 0.8341, 0.0135], ["N", 0.5046, 0.3421, 0.0112], ["N", 0.6671, 0.6693, 0.012], ["N", 0.8317, 0.0012, 0.0135], ["N", 0.6697, 0.1727, 0.0135], ["N", 0.8366, 0.5046, 0.0136], ["N", 0.0014, 0.8341, 0.0129], ["N", 0.0023, 0.3396, 0.0134], ["Ga", 0.1674, 0.6673, 0.0541], ["Ga", 0.3335, 0.0005, 0.0547], ["Ga", 0.166, 0.1666, 0.0533], ["Ga", 0.3325, 0.4994, 0.0536], ["Ga", 0.5003, 0.8329, 0.054], ["Ga", 0.5014, 0.3357, 0.0528], ["Ga", 0.6661, 0.6666, 0.053], ["Ga", 0.8326, 0.9995, 0.0538], ["Ga", 0.6674, 0.1681, 0.054], ["Ga", 0.8339, 0.5007, 0.0539], ["Ga", 0.0, 0.8333, 0.0537], ["Ga", 0.0012, 0.3348, 0.0538], ["N", 0.0, 0.5, 0.0672], ["N", 0.1667, 0.8333, 0.0672], ["N", 0.0, 0.0, 0.0672], ["N", 0.1667, 0.3333, 0.0672], ["N", 0.3333, 0.6667, 0.0672], ["N", 0.3333, 0.1667, 0.0672], ["N", 0.5, 0.5, 0.0672], ["N", 0.6667, 0.8333, 0.0672], ["N", 0.5, 0.0, 0.0672], ["N", 0.6667, 0.3333, 0.0672], ["N", 0.8333, 0.6667, 0.0672], ["N", 0.8333, 0.1667, 0.0672], ["Ga", 0.0, 0.5, 0.1078], ["Ga", 0.1667, 0.8333, 0.1078], ["Ga", 0.0, 0.0, 0.1078], ["Ga", 0.1667, 0.3333, 0.1078], ["Ga", 0.3333, 0.6667, 0.1078], ["Ga", 0.3333, 0.1667, 0.1078], ["Ga", 0.5, 0.5, 0.1078], ["Ga", 0.6667, 0.8333, 0.1078], ["Ga", 0.5, 0.0, 0.1078], ["Ga", 0.6667, 0.3333, 0.1078], ["Ga", 0.8333, 0.6667, 0.1078], ["Ga", 0.8333, 0.1667, 0.1078], ["N", 0.1667, 0.6667, 0.1211], ["N", 0.3333, 1.0, 0.1211], ["N", 0.1667, 0.1667, 0.1211], ["N", 0.3333, 0.5, 0.1211], ["N", 0.5, 0.8333, 0.1211], ["N", 0.5, 0.3333, 0.1211], ["N", 0.6667, 0.6667, 0.1211], ["N", 0.8333, 1.0, 0.1211], ["N", 0.6667, 0.1667, 0.1211], ["N", 0.8333, 0.5, 0.1211], ["N", 0.0, 0.8333, 0.1211], ["N", 1.0, 0.3333, 0.1211], ["Ga", 0.1667, 0.6667, 0.1617], ["Ga", 0.3333, 1.0, 0.1617], ["Ga", 0.1667, 0.1667, 0.1617], ["Ga", 0.3333, 0.5, 0.1617], ["Ga", 0.5, 0.8333, 0.1617], ["Ga", 0.5, 0.3333, 0.1617], ["Ga", 0.6667, 0.6667, 0.1617], ["Ga", 0.8333, 1.0, 0.1617], ["Ga", 0.6667, 0.1667, 0.1617], ["Ga", 0.8333, 0.5, 0.1617], ["Ga", 0.0, 0.8333, 0.1617], ["Ga", 1.0, 0.3333, 0.1617], ["N", 0.0, 0.5, 0.175], ["N", 0.1667, 0.8333, 0.175], ["N", 0.0, 0.0, 0.175], ["N", 0.1667, 0.3333, 0.175], ["N", 0.3333, 0.6667, 0.175], ["N", 0.3333, 0.1667, 0.175], ["N", 0.5, 0.5, 0.175], ["N", 0.6667, 0.8333, 0.175], ["N", 0.5, 0.0, 0.175], ["N", 0.6667, 0.3333, 0.175], ["N", 0.8333, 0.6667, 0.175], ["N", 0.8333, 0.1667, 0.175], ["Ga", 0.0, 0.5, 0.2157], ["Ga", 0.1667, 0.8333, 0.2157], ["Ga", 0.0, 0.0, 0.2157], ["Ga", 0.1667, 0.3333, 0.2157], ["Ga", 0.3333, 0.6667, 0.2157], ["Ga", 0.3333, 0.1667, 0.2157], ["Ga", 0.5, 0.5, 0.2157], ["Ga", 0.6667, 0.8333, 0.2157], ["Ga", 0.5, 0.0, 0.2157], ["Ga", 0.6667, 0.3333, 0.2157], ["Ga", 0.8333, 0.6667, 0.2157], ["Ga", 0.8333, 0.1667, 0.2157], ["N", 0.1667, 0.6667, 0.229], ["N", 0.3333, 1.0, 0.229], ["N", 0.1667, 0.1667, 0.229], ["N", 0.3333, 0.5, 0.229], ["N", 0.5, 0.8333, 0.229], ["N", 0.5, 0.3333, 0.229], ["N", 0.6667, 0.6667, 0.229], ["N", 0.8333, 1.0, 0.229], ["N", 0.6667, 0.1667, 0.229], ["N", 0.8333, 0.5, 0.229], ["N", 0.0, 0.8333, 0.229], ["N", 1.0, 0.3333, 0.229], ["H", 0.3333, 1.0, 0.2501], ["H", 0.1667, 0.1667, 0.2501], ["H", 0.3333, 0.5, 0.2501], ["H", 0.5, 0.8333, 0.2501], ["H", 0.6667, 0.6667, 0.2501], ["H", 0.6667, 0.1667, 0.2501], ["H", 0.8333, 0.5, 0.2501], ["H", 0.0, 0.8333, 0.2501], ["H", 1.0, 0.3333, 0.2501], ["O", 0.0718, 0.8184, 0.7762], ["O", 0.0188, 0.6847, 0.6661], ["O", 0.3521, 0.8259, 0.9214], ["O", 0.6733, 0.2576, 0.716], ["O", 0.5052, 0.0129, 0.9646], ["O", 0.6302, 0.0238, 0.7456], ["Ga", 0.4506, 0.4674, 0.6996], ["O", 0.7854, 0.4726, 0.7876], ["O", 0.0642, 0.9246, 0.8608], ["O", 0.8674, 0.1828, 0.9641], ["Ga", 0.1452, 0.702, 0.7809], ["O", 0.3482, 0.1522, 0.9634], ["Nb", 0.0904, 0.8411, 0.8939], ["O", 0.8274, 0.239, 0.7681], ["O", 0.4834, 0.8741, 0.8487], ["Ga", 0.9819, 0.335, 0.6775], ["Ga", 0.6692, 0.1483, 0.6399], ["O", 0.6827, 0.804, 0.6234], ["Ga", 0.3129, 0.4013, 0.937], ["Nb", 0.6536, 0.0761, 0.7859], ["Nb", 0.8139, 0.8027, 0.9405], ["O", 0.972, 0.0086, 0.6191], ["O", 0.7405, 0.2047, 0.8157], ["O", 0.4523, 0.9597, 0.7888], ["O", 0.2356, 0.7806, 0.7475], ["O", 0.3021, 0.6342, 0.6222], ["O", 0.4867, 0.5224, 0.6234], ["O", 0.232, 0.5068, 0.8531], ["O", 0.8206, 0.3381, 0.6645], ["Ga", 0.7941, 0.207, 0.7301], ["O", 0.0418, 0.6666, 0.9163], ["O", 0.7333, 0.3712, 0.9618], ["O", 0.7062, 0.4997, 0.6643], ["O", 0.201, 0.9818, 0.9156], ["O", 0.6591, 0.928, 0.8016], ["O", 0.0703, 0.5141, 0.7883], ["Nb", 0.4792, 0.7279, 0.9323], ["O", 0.4836, 0.0881, 0.9108], ["Ga", 0.1829, 0.7006, 0.9438], ["Ga", 0.5043, 0.2085, 0.7326], ["O", 0.6318, 0.6794, 0.9181], ["O", 0.3114, 0.3865, 0.6737], ["O", 0.9084, 0.3505, 0.9185], ["Ga", 0.2132, 0.2068, 0.7894], ["O", 0.1464, 0.4997, 0.6633], ["Nb", 0.6876, 0.6694, 0.6478], ["O", 0.9121, 0.8187, 0.9082], ["O", 0.6552, 0.8255, 0.9596], ["O", 0.5528, 0.5112, 0.7783], ["Nb", 0.0173, 0.0576, 0.8471], ["Nb", 0.1684, 0.9303, 0.7455], ["O", 0.1491, 0.3168, 0.96], ["Ga", 0.1351, 0.5355, 0.8273], ["O", 0.4127, 0.524, 0.7323], ["Nb", 0.1697, 0.6819, 0.6476], ["O", 0.7016, 0.1247, 0.8737], ["O", 0.3586, 0.5722, 0.9146], ["Ga", 0.1716, 0.3494, 0.8721], ["O", 0.2175, 0.2141, 0.8588], ["Ga", 0.0226, 0.8462, 0.6782], ["O", 0.4222, 0.1012, 0.861], ["O", 0.9586, 0.292, 0.7138], ["Ga", 0.8835, 0.3832, 0.7953], ["Nb", 0.4061, 0.5475, 0.77], ["O", 0.4467, 0.6304, 0.8117], ["Ga", 0.5719, 0.491, 0.9061], ["Nb", 0.437, 0.9445, 0.883], ["Nb", 0.3731, 0.0252, 0.9432], ["O", 0.314, 0.8295, 0.6649], ["Nb", 0.8578, 0.4794, 0.9347], ["O", 0.5693, 0.876, 0.9009], ["O", 0.3726, 0.2585, 0.8104], ["O", 0.3293, 0.1332, 0.6196], ["O", 0.1884, 0.3319, 0.6189], ["O", 0.0461, 0.8726, 0.7163], ["O", 0.2059, 0.8578, 0.9632], ["O", 0.7941, 0.6238, 0.62], ["O", 0.3293, 0.6852, 0.9622], ["O", 0.8264, 0.6608, 0.9599], ["O", 0.9427, 0.4244, 0.8347], ["Ga", 0.4299, 0.892, 0.7491], ["O", 0.7084, 0.0296, 0.6631], ["O", 0.5587, 0.6219, 0.6766], ["O", 0.8732, 0.0574, 0.9144], ["O", 0.5527, 0.2284, 0.7703], ["O", 0.4548, 0.5378, 0.9617], ["O", 0.8286, 0.9509, 0.8564], ["O", 0.4295, 0.7346, 0.7672], ["O", 0.7431, 0.4959, 0.9096], ["O", 0.6968, 0.3166, 0.6188], ["O", 0.5045, 0.3388, 0.7079], ["O", 0.8538, 0.8359, 0.6658], ["Nb", 0.4202, 0.2603, 0.8505], ["O", 0.3736, 0.0212, 0.7326], ["Ga", 0.7446, 0.9925, 0.8851], ["O", 0.9884, 0.2196, 0.8585], ["Nb", 0.3464, 0.0206, 0.6457], ["O", 0.2474, 0.7247, 0.8141], ["O", 0.4977, 0.4228, 0.8706], ["O", 0.0528, 0.0918, 0.8097], ["O", 0.4267, 0.346, 0.9226], ["O", 0.6063, 0.3483, 0.8315], ["Nb", 0.3032, 0.4702, 0.6414], ["Ga", 0.8344, 0.2473, 0.8505], ["Ga", 0.8278, 0.4793, 0.638], ["O", 0.0246, 0.5489, 0.9625], ["O", 0.2466, 0.8333, 0.8753], ["O", 0.2054, 0.8363, 0.6201], ["O", 0.147, 0.316, 0.9095], ["O", 0.1914, 0.9902, 0.6664], ["O", 0.9443, 0.9496, 0.9626], ["Ga", 0.6452, 0.3293, 0.6827], ["O", 0.8088, 0.1304, 0.6186], ["O", 0.5009, 0.013, 0.6208], ["Nb", 0.9721, 0.2303, 0.9324], ["O", 0.0003, 0.5416, 0.62], ["Nb", 0.4563, 0.7983, 0.813], ["Nb", 0.8619, 0.0252, 0.6476], ["Nb", 0.5965, 0.3811, 0.7942], ["O", 0.2053, 0.1049, 0.7589], ["O", 0.2461, 0.3848, 0.7805], ["O", 0.9969, 0.1852, 0.6636], ["O", 0.5217, 0.1602, 0.6641]]}, "definitions": "The barrier for holes is the channel's valence edge less the insulator's, and that for electrons is the insulator's conduction edge less the channel's. By our own rule, the glass's valence edge passes over one filled level for every 20 anions, which in oxides usually puts it 0.2 to 0.7 eV under the highest, and with nitrogen can put it further. Its conduction edge passes over up to as many empty levels that are spread over fewer than ten atoms.", "run_times": ["r²SCAN and HSE06 on the channel's crystal (4 atoms): 11 s on 16 vCPUs (Intel Xeon).", "melt, quench and vibrations of the glass with PET-MAD, 6 runs (108 atoms): 2,127 to 2,762 s each on 4 vCPUs (AMD EPYC).", "r²SCAN relaxation of the glass in the DFT code, 6 runs (108 atoms): 172 to 820 s each on 16 vCPUs (AMD EPYC, Intel Xeon).", "levels of the glass in the DFT code, once with HSE06 and twice with dielectric-dependent PBE0, 6 runs (108 atoms): 312 to 695 s each on 16 vCPUs (AMD EPYC, Intel Xeon).", "melt and quench of the insulator on the channel with PET-MAD, 10 runs (291 atoms): 817 to 1,413 s each on 16 vCPUs (AMD EPYC, Intel Xeon).", "r²SCAN relaxation of the stack in the DFT code, 10 runs (381 atoms): 419 to 1,259 s each on 16 vCPUs (AMD EPYC, Intel Xeon)."]}